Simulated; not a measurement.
{"formula": "Sc2Fe3Si", "space_group": "Amm2", "property": "relaxed structure and formation energy", "method": {"name": "r²SCAN", "program": "dft", "known_error": "On magnetic metals in our tests, it missed measured formation enthalpies by 0.08 eV per atom and volumes by 2% on average. Its competing phases and elements may have used any of our builds. Put on one zero, their energies agreed within 0.13 meV per atom in nine of ten, but about one magnetic run in fifty ended in another state."}, "notes": ["A learned potential took the relaxation's first steps, and DFT finished it. No distortion of lower symmetry was looked for, except any that an order of spins or orbitals brings, so the crystal may be unstable against one.", "The hull is built from a list of measured and predicted phases of these elements, in the same method. Most of those were relaxed by a learned potential and then loosely by DFT, which in a few left the potential's cell as it was.", "In our tests the cohesive energies of 22 transition metals missed by 0.4 eV per atom on average, and a compound carries its elements' errors in proportion.", "The states at the Fermi level are averaged over about 0.1 eV.", "A label such as Sc1 counts that element's sites, in the structure's order.", "The formation energy is relative to hcp Sc (ferromagnetic in r²SCAN, unlike the real metal; the moments lower that metal by about 40 meV per Sc atom), ferromagnetic bcc Fe and diamond Si.", "The relaxed crystal is itself among the listed phases, one from the Materials Project.", "r²SCAN puts the magnetic metals Cr, Fe and Co too low in energy beside many of their compounds, so one that has been made can seem unstable, most of all where that element is among its competing phases. In our tests, the formation energies of CoSb, Co₂P, Zr₂Co, HfCo₂, FeGe, FeSi and Cr₃Si lay about 0.1 to 0.2 eV per atom above measured ones, but those of Pt's alloys with Cr or Fe (CrPt₃, FePt, FePt₃ and Fe₃Pt) lay about as far below.", "r²SCAN can give a metal moments that are too large, or that the real one lacks, and can choose the wrong order."], "values": {"formation_energy_eV_per_atom": -0.349, "energy_above_hull_meV_per_atom": 85, "cohesive_energy_eV_per_atom": 4.8, "band_gap_eV": 0.0, "states_at_fermi_level_per_eV_per_atom": 0.61, "unenhanced_sommerfeld_coefficient_mJ_per_K2_per_mol_of_atoms": 1.45, "density_g_per_cm3": 5.37, "volume_Å3_per_atom": 14.71, "magnetic_order": "ferrimagnetic", "kind_of_order_is_decided_in_this_method": true, "net_moment_μB_per_formula_unit": 5.25, "dimensions_of_bonding": 3, "is_polar": true, "nearest_neighbours_Å": {"Fe–Fe": 2.47, "Si–Si": 2.5, "Sc–Fe": 2.85}, "neighbours": {"Sc1": "10 Fe at 2.91 to 2.96 Å, 2 Si at 2.91 Å and 4 Sc (1 at 3.01, 2 at 3.05 and 1 at 3.09 Å)", "Sc2": "8 Fe at 2.85 to 2.96 Å, 4 Si (2 at 2.94 and 2 at 2.96 Å) and 4 Sc (2 at 3.05, 1 at 3.09 and 1 at 3.10 Å)", "Fe1 and Fe4": "6 Fe at 2.47 to 2.54 Å and 6 Sc at 2.85 to 2.94 Å [icosahedron]", "Fe2": "2 Fe at 2.48 Å, 4 Si (2 at 2.50 and 2 at 2.52 Å) and 6 Sc (2 at 2.91 and 4 at 2.96 Å) [icosahedron]", "Fe3": "4 Fe (2 at 2.47, 1 at 2.48 and 1 at 2.49 Å), 2 Si at 2.50 Å and 6 Sc at 2.91 to 2.96 Å [icosahedron]", "Si": "2 Si at 2.50 and 2.55 Å, 4 Fe (3 at 2.50 and 1 at 2.52 Å) and 6 Sc (2 at 2.91, 2 at 2.94 and 2 at 2.96 Å) [icosahedron]"}, "lowest_mixture_of_other_formulas": [{"formula": "Sc5Si3", "space_group": "P6_3/mcm", "share_of_atoms": 0.444, "formation_energy_eV_per_atom": -0.81, "structure_is_from": "the Materials Project"}, {"formula": "Fe", "share_of_atoms": 0.287}, {"formula": "Sc6Fe23", "space_group": "Fm-3m", "share_of_atoms": 0.269, "formation_energy_eV_per_atom": -0.105, "structure_is_by_analogy": true}], "energy_above_that_mixture_meV_per_atom": 39}, "structure": {"cell": {"a": 8.059, "b": 5.045, "c": 8.681}, "sites": [["Sc", "4c", 0.1868, 0, 0], ["Sc", "4c", 0.3079, 0, 0.3374], ["Fe", "2a", 0, 0, 0.499], ["Fe", "2b", 0.5, 0, 0.8338], ["Fe", "4c", 0.2485, 0, 0.6695], ["Fe", "4d", 0, 0.2486, 0.2508], ["Si", "4e", 0.5, 0.2476, 0.0855]], "relaxed_in": "r²SCAN", "before_relaxation": {"source": "a calculated one from the Materials Project", "space_group": "Amm2", "cell": {"a": 8.078, "b": 4.97, "c": 8.493}, "sites": [["Sc", "4c", 0.1845, 0, 0], ["Sc", "4c", 0.3074, 0, 0.3377], ["Fe", "2a", 0, 0, 0.4975], ["Fe", "2b", 0.5, 0, 0.8364], ["Fe", "4c", 0.2492, 0, 0.6686], ["Fe", "4d", 0, 0.2469, 0.2509], ["Si", "4e", 0.5, 0.248, 0.0856]]}}, "notes_on_the_results": {"notes": ["The crystal lies 85 meV per atom above another structure of this formula, one from the Materials Project in space group P6_3/mmc. That structure has a formation energy of −0.434 eV per atom and 14.6 Å³ per atom, and is listed with 12 atoms in its primitive cell. On its own mesh of k-points, that structure's gap is zero in r²SCAN. The Materials Project or the COD lists a sample in that space group."]}, "run_times": {"relaxation_and_ground_state": ["The learned potential PET-OMat, first guess at the structure, which DFT may not use (12 atoms): 13 s on 4 vCPUs (AMD EPYC).", "r²SCAN single point (12 atoms, 75 k-points, spin-polarised): 76 s on 4 vCPUs (Intel Xeon).", "r²SCAN single point, 3 runs (12 atoms, 256 k-points, spin-polarised, light settings): 34 to 98 s each on 16 vCPUs (Intel Xeon), summing to 2.9 min.", "r²SCAN relaxation, 3 runs (spin-polarised): from 35 s (12 atoms, 256 k-points, 6 steps) to 87 s (24 atoms, 120 k-points, 5 steps) on 16 vCPUs (Intel Xeon), summing to 3.0 min.", "r²SCAN single point (12 atoms, 256 k-points, light settings): 23 s on 4 vCPUs (Intel Xeon).", "r²SCAN single point, 25 runs (spin-polarised): from 14 s (12 atoms, 256 k-points, light settings) to 90 s (24 atoms, 240 k-points) on 16 vCPUs (Intel Xeon), summing to 14 min.", "r²SCAN single point with band energies (12 atoms, 480 k-points, bands at 219 k-points, spin-polarised): 67 s on 16 vCPUs (Intel Xeon).", "Together these used 5.6 vCPU-hours."]}}